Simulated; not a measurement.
{"formula": "TiSnO3", "space_group": "P4mm", "property": "surface energy and band edges", "of": {"face": "(1 1 0)", "termination": "half a plane of O, with TiSnO at 1.35 Å beneath it as cut"}, "method": {"name": "r²SCAN on a slab, with HSE06 for the band edges that are marked so", "program": "dft", "known_error": "In our tests on ten faces, ionisation energies were on average 0.4 eV off in HSE06 and 0.8 in r²SCAN, and up to 1.1 and 1.7 too low (MgO), and seven faces' affinities 0.3 and 0.4 eV off on average, and up to 0.9 and 1.2; the surface energy is untested."}, "notes": ["The cut leaves half of one plane on each side, and a face that ends in a whole plane can have very different values.", "The slab is bare and stoichiometric. A learned potential (PET-OMat) chose its cut and starting positions, from which r²SCAN relaxed it, with its middle held. A reconstruction may have been missed.", "The values leave out spin–orbit coupling.", "The remaining notes are on the crystal's structure and ground state.", "The gap in r²SCAN is typically 20 to 30% too narrow, by our tests."], "caution": "Some of these results are doubtful; see the notes after them.", "structure": {"cell": {"a": 3.805, "c": 4.579}, "sites": [["Ti", "1a", 0, 0, 0], ["Sn", "1b", 0.5, 0.5, 0.4241], ["O", "1a", 0, 0, 0.6272], ["O", "2c", 0.5, 0, 0.1272]], "relaxed_in": "r²SCAN", "starting_structure": "a calculated one from the Alexandria database", "slab": {"atoms": 80, "thickness_A": 21.5, "surface_cell": {"a": 5.38, "b": 9.16, "gamma": 90.0}}}, "values": {"surface_energy_J_per_m2": 0.75, "ionisation_energy_eV": 5.57, "electron_affinity_eV": 4.32, "ionisation_energy_hse06_eV": 5.87, "electron_affinity_hse06_eV": 3.74, "gap_at_face_eV": 1.25, "tensile_surface_stress_averaged_over_directions_N_per_m": -1.8, "outer_atoms_move_out_from_slab_middle_A": {"O": -0.12}}, "ground_state": {"method": "r²SCAN", "program": "dft", "energy_above_hull_meV_per_atom": 94, "magnetic_order": "none"}, "notes_on_the_results": {"notes": ["Relaxing moves Sn atoms by up to 1.3 Å, so the values are of a face that has rearranged, and may no longer end as it was cut.", "The cut breaks 8.1 Sn–O (2.34 Å) and 8.1 Ti–O (1.99 Å) bonds per nm², besides 8.1 Sn–O (2.85 Å) contacts, for the two new faces together.", "The remaining notes are on the crystal's structure and ground state.", "Another structure of this formula, one from the Materials Project in space group R-3, lies 83 meV per atom below the crystal."]}, "run_times": {"this_property": ["The learned potential PET-OMat, first guess at the structure, which DFT may not use (5 atoms): 10 s on 4 vCPUs (AMD EPYC).", "The learned potential PET-OMat, screening and relaxations of candidate slabs, 4 runs (at most 128 atoms): from 63 s (1 face) to 7.0 min (12 faces) on 16 vCPUs, summing to 12 min.", "r²SCAN single point, 12 runs: from 9 s (10 atoms, 1,800 k-points) to 60 s (50 atoms, 120 k-points, cell with vacuum) on 16 vCPUs, summing to 6.3 min.", "r²SCAN single point, 9 runs: from 6 s (5 atoms, 210 k-points) to 1.7 min (60 atoms, 6 k-points, cell with vacuum) on 4 vCPUs (Intel Xeon), summing to 4.5 min.", "r²SCAN relaxation in a fixed cell, 8 runs (cell with vacuum): from 22 s (20 atoms, 20 k-points, 7 steps) to 2.3 min (100 atoms, 4 k-points, 9 steps) on 16 vCPUs, summing to 7.9 min.", "r²SCAN single point with band energies, 4 runs (cell with vacuum): from 32 s (30 atoms, 30 k-points, bands at 33 k-points) to 1.8 min (60 atoms, 18 k-points, bands at 21 k-points) on 16 vCPUs, summing to 4.8 min.", "r²SCAN single point with band energies, 2 runs (5 atoms, bands at 1 k-point): 5 s (216 k-points) and 5 s (108 k-points) on 4 vCPUs (Intel Xeon).", "HSE06 single point with band energies (5 atoms, 216 k-points, bands at 1 k-point): 8 s on 16 vCPUs (Intel Xeon).", "HSE06 single point, 4 runs (cell with vacuum): from 20 s (20 atoms, 12 k-points) to 3.0 min (60 atoms, 6 k-points) on 16 vCPUs, summing to 6.1 min.", "Together these used 10 vCPU-hours.", "These runs were for 5 cuts of its faces together."]}}